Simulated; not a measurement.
{"property": "XPS core-level shifts at a defect", "host": "4H-SiC", "formula": "SiC", "space_group": "P6_3mc", "defect": "C on a site of Si next to C on a site of Si", "symbol": "C_Si–C_Si(+2)", "charge": 2, "series": ["Core-level shifts of the host's atoms around native defects in 4H-SiC"], "method": "Every value is calculated by DFT, and not measured, in the plane-wave PAW program VASP 6.6.1. The cell has 160 sites, on a lattice from r²SCAN in our DFT code, with one mean-value k-point, a cutoff of 410 eV and the PAW files C and Si_GW. The start is the lowest state of this charge in an earlier search of many sites, shapes and spins, in r²SCAN and HSE06. Its relaxation is in the meta-GGA r²SCAN, as a closed shell. That state's bonds, charges and core levels are used to choose at most three atoms, within 5.5 Å of the defect. On that structure, r²SCAN, the screened hybrid HSE06 and the GGA PBEsol give each one's binding energy as the difference of two total energies (ΔSCF), without and with a whole core hole. Its electron leaves the cell, the valence electrons relax, and the atoms and the other core electrons are held. The hole has no spin, and there is no spin–orbit coupling. Such an energy holds a constant of the PAW file, so only its shift is given, from a reference in the same supercell. Our own code aligns each cell with the perfect one by its far atoms' core levels, and takes out the potential of a charged defect's images, as Kumagai and Oba's point charges (Phys. Rev. B 89, 195205) in the crystal's calculated static permittivity. Bader charges are from critic2, with the smooth valence density summed in the whole density's basins, so they can differ from all-electron ones. The warm-ups start from neutral atoms' density, which in a charged cell draws a harmless warning from VASP's mixer (BRMIX).", "definitions": "A positive shift is to a higher binding energy. It's that between two peaks of one sample, with one Fermi level, in the limit of few defects. A defect that moves the Fermi level also moves all the peaks together, which isn't counted. A charged defect's own potential is counted, with no screening by free carriers or by a nearby defect of the other sign. The initial-state part is from the Kohn–Sham core level in the ground state, and the screening part is the rest, which is negative where the electrons screen the hole better than at the reference. The final state is the one that an SCF with a closed shell reached, and there are no satellites, widths or intensities. Few atoms lie beside a dilute defect, so a shift doesn't show that its peak could be seen. A small v is a vacancy.", "lab_check": "This method missed its lab check, whose mark was a mean miss of 25%. On 36 shifts of a host's atom with one or two known bonds changed, r²SCAN's mean miss was 0.63 eV, or 56% of the measured shifts' mean size (59% in HSE06 and 52% in PBEsol). Of the 34 that were measured at 0.3 eV or more, it gave 33 the right sign and 1 almost no shift, but it gave the smaller shift of Si–H in silicon the wrong sign. All are lines of O, C, Si, Ge or As, so no metal's line was checked, and none was measured at a lone defect in a bulk crystal. They are of the same bond at a surface, at an interface or in a film, where its strain, screening and charge differ. Our shift was too large in 13 of the 14 where our defect was charged (mostly O–H), and too small in 15 of the 22 where it was neutral. On 6 shifts between two forms of a guest, mostly in heavily doped or implanted samples, r²SCAN's mean miss was 2.55 eV (89%), with every sign right. Most of that miss is from two shifts in SiO₂ between forms of opposite charge, which it made about 2.5 times too large.", "known_error": "In our tests in r²SCAN, a cell about twice as large moved 35 shifts at 16 charged defects by a mean 0.02 eV (1.5% of their mean size) and at most 0.08, and 12 shifts at 6 neutral ones by a mean 0.04 eV (6%) and at most 0.15, at a deep defect in silicon. A cutoff of 600 eV with harder PAW files for the light elements moved 20 shifts by a mean 0.01 eV (0.7%). Like atoms' core levels in the perfect cells differ by up to 0.04 eV, and mostly by under 0.01, so a shift of under 0.1 eV means little. Searching 61 defects again, with three times the random moves, found a lower state at 7 of their 183 stable charges (4%).", "notes": ["In our tests on a few gas molecules, the frozen core of this PAW file for Si made Si 2p shifts about 10% larger than all-electron ΔSCF's in PySCF with bonds to F or Cl, and about 20% with bonds to O."], "lines": [{"line": "C 1s", "atom": "C2", "which": "part of the defect itself, on no site of C's own or sharing one", "neighbours_in_r²SCAN": "4 C at 1.49 to 1.85 Å", "Bader_charge_in_r²SCAN_e": 0.06, "against": "the mean line of C's sites in the perfect crystal", "shift_eV": {"r²SCAN": 4.38, "HSE06": 4.53, "PBEsol": 4.13}, "agreement_between_methods": "The three methods agree on the sign. They span 0.40 eV, or 9% of their mean size.", "parts_in_r²SCAN_eV": {"initial_state": 4.51, "screening": -0.13}, "alignment_and_images_included_in_r²SCAN_eV": 0.5, "reference_sites_in_r²SCAN": [{"share": 0.5, "neighbours": "4 Si at 1.88 to 1.90 Å", "Bader_charge_e": -2.73, "shift_from_the_mean_eV": -0.03}, {"share": 0.5, "neighbours": "4 Si at 1.89 Å", "Bader_charge_e": -2.73, "shift_from_the_mean_eV": 0.03}]}, {"line": "Si 2p", "atom": "Si14", "which": "of the Si at and around the defect, the one with the largest initial-state shift, which is on or near a site of its own, 2.9 Å from the nearest part of the defect", "neighbours_in_r²SCAN": "4 C at 1.86 to 1.96 Å", "Bader_charge_in_r²SCAN_e": 2.68, "against": "the line of Si on the same kind of site in the perfect crystal", "shift_eV": {"r²SCAN": 0.85, "HSE06": 0.89, "PBEsol": 0.84}, "shift_from_the_mean_line_of_all_its_sites_eV": {"r²SCAN": 0.83, "HSE06": 0.87, "PBEsol": 0.82}, "agreement_between_methods": "The three methods agree on the sign. They span 0.05 eV, or 6% of their mean size.", "parts_in_r²SCAN_eV": {"initial_state": 0.93, "screening": -0.08}, "alignment_and_images_included_in_r²SCAN_eV": 0.49, "reference_sites_in_r²SCAN": [{"is_this_atom's": true, "share": 0.5, "neighbours": "4 C at 1.88 to 1.89 Å", "Bader_charge_e": 2.74, "shift_from_the_mean_eV": -0.02}, {"share": 0.5, "neighbours": "4 C at 1.89 to 1.90 Å", "Bader_charge_e": 2.73, "shift_from_the_mean_eV": 0.02}]}], "structure_in_r²SCAN": {"shape": "One C lies 0.47 Å from a 4-fold site of Si, with 3 C at 1.52 to 1.53 Å. One C lies on a 4-fold site of Si, with 4 C at 1.49 to 1.85 Å. Those two atoms are 3.43 Å apart. The site of Si that holds C is of kind 1 of 2, which has 4 C at 1.88 to 1.89 Å in the perfect crystal. The site of Si that holds C is of kind 1 of 2, which has 4 C at 1.88 to 1.89 Å in the perfect crystal.", "largest_force_eV_per_Å": 0.02, "triplet_above_the_closed_shell_at_this_structure_and_k_point_eV": 0.93, "nearest_and_most_shifted_atoms": {"columns": "atom, x, y and z (Å from the defect's middle), Bader charge (e), and initial-state shift (eV; C 1s and Si 2p) from its own site in the perfect crystal, or for one of the defect's own atoms from its reference", "rows": ["C1 0.801 1.517 0.044 -0.02 +4.55", "C2 -0.801 -1.516 -0.044 +0.06 +4.51", "C3 0.492 -1.249 -0.733 -1.16 +3.34", "C4 2.113 1.898 -0.631 -1.79 +1.95", "C5 -0.518 1.888 -0.626 -1.78 +2.03", "C6 0.794 1.130 1.526 -1.80 +1.95", "C7 -2.113 -0.798 -0.655 -1.92 +1.70", "C8 -0.761 -1.578 1.576 -1.94 +1.60", "C9 -0.687 -3.229 -0.734 -1.86 +2.40", "Si10 -0.714 3.782 -0.080 +2.70 +0.90", "Si11 2.317 3.789 -0.090 +2.70 +0.87", "Si12 0.792 2.907 2.401 +2.69 +0.87", "Si13 -0.750 0.207 2.303 +2.67 +0.87", "Si14 -2.196 1.041 -0.068 +2.68 +0.93", "Si15 -2.288 -2.464 2.372 +2.71 +0.58", "Si16 -3.793 -1.599 -0.093 +2.72 +0.61"]}, "primitive_cell_Å": ["3.0779 0.0000 0.0000", "-1.5390 2.6655 0.0000", "0.0000 0.0000 10.0772"], "supercell_matrix": [[0, 4, 0], [2, -1, -1], [-5, -2, 0]], "nearest_image_Å": 12.3}, "run_times": ["r²SCAN relaxation in VASP, with core levels and a triplet's single point (160 atoms): 1,834 s on 16 vCPUs (AMD EPYC).", "r²SCAN relaxation of the perfect cell in VASP, with core levels and Bader charges (160 atoms): 369 s on 16 vCPUs (AMD EPYC).", "r²SCAN single point in VASP, and its Bader charges in critic2, 2 runs (160 atoms): 228 to 288 s each on 16 vCPUs (AMD EPYC).", "r²SCAN single points without a core hole and with each, in VASP, from a semilocal warm-up, 3 runs (160 atoms): 379 to 752 s each on 16 vCPUs (AMD EPYC).", "HSE06 single point without a core hole, in VASP, from a semilocal warm-up, 2 runs (160 atoms): 365 to 651 s each on 16 vCPUs (AMD EPYC).", "HSE06 single point with a core hole, in VASP, from a semilocal warm-up, 6 runs (160 atoms): 397 to 755 s each on 16 vCPUs (AMD EPYC).", "PBEsol single points without a core hole and with each, in VASP, from a semilocal warm-up, 3 runs (160 atoms): 179 to 249 s each on 16 vCPUs (AMD EPYC, Intel Xeon).", "PBEsol single point without a core hole, in VASP, from a semilocal warm-up (160 atoms): 72 s on 16 vCPUs (AMD EPYC)."]}